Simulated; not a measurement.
{"formula": "CaGa2S4", "space_group": "Fddd", "property": "relaxed structure and formation energy", "method": {"name": "r²SCAN", "program": "dft", "known_error": "On compounds other than oxides and halides in our tests, it missed measured formation enthalpies by 0.06 eV per atom and volumes by 1.6% on average. Its competing phases and elements may have used any of our builds. Put on one zero, their energies agreed within 0.13 meV per atom in nine of ten, but about one magnetic run in fifty ended in another state."}, "notes": ["A learned potential took the relaxation's first steps, and DFT finished it. No distortion of lower symmetry was looked for, except any that an order of spins or orbitals brings, so the crystal may be unstable against one.", "The hull is built from a list of measured and predicted phases of these elements, in the same method. Most of those were relaxed by a learned potential and then loosely by DFT, which in a few left the potential's cell as it was.", "A label such as Ca1 counts that element's sites, in the structure's order.", "The formation energy is relative to fcc Ca, α-Ga and orthorhombic S₈.", "The gap in r²SCAN is typically 20 to 30% too narrow, by our tests."], "structure": {"origin_choice": 2, "cell": {"a": 12.15, "b": 20.129, "c": 20.23}, "sites": [["Ca", "8a", 0.125, 0.125, 0.125], ["Ca", "8b", 0.125, 0.125, 0.625], ["Ca", "16g", 0.125, 0.125, 0.3728], ["Ga", "32h", 0.0861, 0.3043, 0.2498], ["Ga", "32h", 0.1243, 0.2617, 0.7507], ["S", "32h", 0.0008, 0.3439, 0.4986], ["S", "32h", 0.0015, 0.2502, 0.6653], ["S", "32h", 0.0014, 0.0002, 0.9147], ["S", "32h", 0.0158, 0.0814, 0.7512]], "relaxed_in": "r²SCAN", "before_relaxation": {"source": "a calculated one from the Materials Project", "space_group": "Fddd", "origin_choice": 2, "cell": {"a": 12.13, "b": 20.1, "c": 20.206}, "sites": [["Ca", "8a", 0.125, 0.125, 0.125], ["Ca", "8b", 0.125, 0.125, 0.625], ["Ca", "16g", 0.125, 0.125, 0.373], ["Ga", "32h", 0.0863, 0.3043, 0.2497], ["Ga", "32h", 0.1243, 0.2619, 0.7506], ["S", "32h", 0.0004, 0.344, 0.4988], ["S", "32h", 0.0014, 0.2501, 0.6652], ["S", "32h", 0.0016, 0.0001, 0.9146], ["S", "32h", 0.016, 0.0814, 0.7513]]}}, "values": {"formation_energy_eV_per_atom": -1.319, "energy_above_hull_meV_per_atom": 0, "cohesive_energy_eV_per_atom": 4.12, "band_gap_eV": 3.22, "gap_is_direct": false, "least_direct_gap_eV": 3.25, "density_g_per_cm3": 3.31, "volume_Å3_per_atom": 22.09, "magnetic_order": "none", "dimensions_of_bonding": 3, "is_polar": false, "nearest_neighbours_Å": {"Ga–S": 2.25, "Ca–S": 3.0}, "neighbours": {"Ca1, Ca2 and Ca3": "8 S at 3.00 to 3.07 Å", "Ga1 and Ga2": "4 S at 2.25 to 2.30 Å [GaS₄, with angles of 97 to 124°]", "S1 and S4": "2 Ga at 2.25 to 2.30 Å (111° apart) and 2 Ca at 3.00 to 3.01 Å", "S2 and S3": "2 Ga at 2.29 to 2.30 Å (83° apart) and 2 Ca at 3.02 to 3.07 Å"}, "shortest_distances_of_other_pairs_Å": {"Ga–Ga": 3.03, "Ca–Ga": 3.75}, "lowest_mixture_of_other_formulas": [{"formula": "Ga2S3", "space_group": "Cc", "share_of_atoms": 0.714, "formation_energy_eV_per_atom": -0.813, "structure_is_from": "the Materials Project"}, {"formula": "CaS", "space_group": "Fm-3m", "share_of_atoms": 0.286, "formation_energy_eV_per_atom": -2.461, "structure_is_from": "the Materials Project"}], "energy_above_that_mixture_meV_per_atom": -36}, "measured": ["Measured: band gap 4.2 eV (orthorhombic).", "Measured on CaGa2S4 (P21/c): volume 22.55 Å³/atom (270 K, diffraction)."], "notes_on_the_results": {"notes": ["Through its 8 S, each Ca shares edges with 2 Ca and 4 Ga, and corners with 4 Ca and 8 Ga. Through its 4 S, each Ga shares edges with 2 Ca and 1 Ga, and corners with 4 Ca and 2 Ga (Ga–S–Ga 111°).", "Another structure of this formula, a measured one (COD 2235282) in space group P2_1/c, lies 5 meV per atom above the crystal, which counts as a tie, and its volume is about 3% larger.", "The relaxed crystal is itself among the listed phases, one from the Materials Project, and the Materials Project or the COD lists a sample in its space group.", "No moments survive from a start with parallel spins.", "The band gap is indirect, from a point near k = (0, 0.89, 0) to a point near k = (0, 0.44, 0). At their nearest, the two edges' k-points lie 0.14 Å⁻¹ apart. The least direct gap lies at a point near k = (0, 0.56, 0). Here k is in the reciprocal axes of the conventional cell."]}, "run_times": {"relaxation_and_ground_state": ["The learned potential PET-MAD, first guess at the structure, which DFT may not use (56 atoms): 14 s on 4 vCPUs (AMD EPYC).", "r²SCAN single point, 2 runs (56 atoms): 23 s (2×2×2 k-mesh, spin-polarised) and 31 s (32 k-points) on 16 vCPUs (AMD EPYC).", "r²SCAN relaxation (56 atoms, 2×2×2 k-mesh, 4 steps): 23 s on 16 vCPUs (AMD EPYC).", "r²SCAN single point with band energies, 3 runs (56 atoms, 2×2×2 k-mesh): from 35 s (bands at 15 k-points) to 59 s (bands at 35 k-points) on 16 vCPUs (AMD EPYC), summing to 2.4 min.", "Together these used 60 vCPU-minutes."]}}